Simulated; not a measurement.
{"what": "The passage of one Ag atom through monolayer 1T-HfS₂ with one S vacancy in the upper face.", "series": ["Metals through monolayer 1T-HfS₂ with one S vacancy in the upper face (the metal changes)", "Ag through openings in monolayer 1T-HfS₂ (the opening changes)", "Ag through sheets with one chalcogen vacancy in the upper face (the sheet changes)"], "method": "Plane-wave PAW DFT in our DFT code, with a smooth cutoff about 420 eV, Gaussian smearing of 0.01 eV, a dipole correction and a search for lower electronic states at each minimum and top. Structures, and every value that names no other method, are from r²SCAN+rVV10 on Γ alone, at its own lattice constant. The values of HSE06+rVV10, rev-vdW-DF2, RPBE are single points at those structures, and not their own minima or saddles. HSE06's rVV10 has our DFT code's own fitted damping. RPBE has no dispersion. Each value under energies includes the change that r²SCAN+rVV10 gave on a Γ-centred 3×3 k-mesh. The periodic cell is neutral, with one guest, and the sheet free-standing, with no substrate, metal film or field. Energies are static, with no zero-point or thermal terms, and with collinear spin and no spin–orbit coupling.", "search": "The learned potential PET-MAD-S 1.6 proposed the structures: it dropped the atom on up to ten spots of each face (or of one, where they're alike) and put it at 16 random places in the sheet, all within 2.7 Å of the defect's middle, and relaxed 15 ways through, of which 1 had its minima relaxed in DFT. The minima and tops given here were then relaxed in r²SCAN+rVV10, with every atom free and the cell fixed, the tops by a climbing elastic band. The atom was also dropped into the widest channel in r²SCAN+rVV10 itself. The path is the lowest over all those hops, which may be joined through copies by symmetry. Hops that looked far lower than the highest weren't climbed. No path was tried on which the atom stays behind in place of one of the sheet's, so a lower route may exist.", "lab_check": "The barriers are unchecked, as we found no measured one for a metal's passage through a known opening. Against related measurements, mostly on supported sheets or bulk crystals, r²SCAN+rVV10 missed two of our marks. Taking a top under the free atom's energy plus 0.3 eV as passable, it gave 4 of 5 reported outcomes (3 of them inferred with DFT's help), but not the only one that was blocked, Au at bilayer silica. For K on graphene it gave a binding 46% (0.46 eV) stronger, and a height just over 7% lower, than those on graphite, against marks of 25% and 7%. It met our marks on 6 bond lengths in graphene's holes (1.2% off on average; 4 are EXAFS fits of N-doped carbon powders) and on adatoms' sites and magnetism (5 of 6 right, but not Co's site).", "known_errors": "The search can miss a lower path or minimum. A second one, with other random starts and twice the effort, moved 5 of 58 random cases' barriers by over 0.1 eV: one down by 0.4 eV (53%), and four up by 8 to 14%. Another learned potential led DFT to a barrier over 0.1 eV lower in 2 of 27 (by 4 to 5%), and to such a deeper minimum in 1 of 28 (by 7% of its binding). Cells about twice as large moved 10 barriers by 0.05 eV on average (1.5% of their mean, but 45% of the smallest), and their binding energies by up to 7%, though the cases that depend most on the k-mesh weren't among them. In 4 cases VASP, on the same structures, differed by up to 0.02 eV in the barrier (at most 8%) and up to 0.13 eV in the binding energy (29% of that one).", "definitions": "A minimum counts if the guest has pulled none of the sheet's atoms from its place and lies within 3.5 Å of the defect's axis, or else only where no other was found. A landing is the lowest such one that an atom dropped from that side relaxed into, which can lie within the sheet, or at which the proposed paths stopped at over 1.9 Å from the middle on that side, if the way from there has the same top. A barrier is the path's top over that landing, so it leaves out the energy to get away again afterwards. The binding energy is the free atom's and the empty sheet's, less that of the deepest minimum that counts, which needn't lie on the path. A height is over the sheet's middle plane, as that lies about the atom. The solid metal is fcc Ag.", "empty_sheet": {"cell": "Hf16S31", "unstrained_lattice_constant_A": 3.633, "faces_are_alike": false, "widest_straight_channel_radius_to_the_nuclei_A": 2.03, "cell_moment_muB": {"r²SCAN+rVV10": 0.0, "HSE06+rVV10": 0.0, "rev-vdW-DF2": 0.0, "RPBE": 0.0}, "highest_filled_and_lowest_empty_level_from_the_upper_vacuum_eV": {"r²SCAN+rVV10": [-5.13, -4.97], "HSE06+rVV10": [-5.17, -4.81]}, "about": "This is the lowest form that was found from starts near the plain cut. One whose atoms have hopped to other sites could be lower.", "largest_move_as_the_opening_relaxed_A": 0.41}, "free_atom_moment_muB": {"r²SCAN+rVV10": 1.0, "HSE06+rVV10": 1.0, "rev-vdW-DF2": 1.0, "RPBE": 1.0}, "energies": {"barrier_from_above_eV": {"r²SCAN+rVV10": 3.2, "HSE06+rVV10": 3.37, "rev-vdW-DF2": 3.14, "RPBE": 3.51}, "barrier_from_below_eV": {"r²SCAN+rVV10": 1.08, "HSE06+rVV10": 1.22, "rev-vdW-DF2": 1.19, "RPBE": 1.73}, "binding_energy_eV": {"r²SCAN+rVV10": 3.26, "HSE06+rVV10": 3.15, "rev-vdW-DF2": 2.89, "RPBE": 2.16}, "top_over_the_free_atom_eV": {"r²SCAN+rVV10": -0.06, "HSE06+rVV10": 0.21, "rev-vdW-DF2": 0.25, "RPBE": 1.36}, "deepest_minimum_over_the_solid_metal_eV": {"r²SCAN+rVV10": -0.1}, "top_over_the_solid_metal_eV": {"r²SCAN+rVV10": 3.11}, "deepest_minimum_over_an_adatom_on_the_perfect_sheet_eV": {"r²SCAN+rVV10": -1.81, "HSE06+rVV10": -1.82, "rev-vdW-DF2": -1.62, "RPBE": -1.47}, "top_over_an_adatom_on_the_perfect_sheet_eV": {"r²SCAN+rVV10": 1.4, "HSE06+rVV10": 1.55, "rev-vdW-DF2": 1.52, "RPBE": 2.05}}, "agreement": {"barrier_from_above": "The 4 functionals span 0.37 eV (12% of r²SCAN+rVV10's value), and agree on the sign.", "binding_energy": "The 4 functionals span 1.10 eV (34% of r²SCAN+rVV10's value), and agree on the sign.", "top_over_the_free_atom": "The 4 functionals span 1.42 eV, and differ in sign."}, "rates": {"about": "log₁₀ of the passages a second of an atom at the upper landing, by Arrhenius's law with an assumed, and not calculated, attempt frequency of 10¹³ per second. It leaves out getting away on the far side, and the atom's leaving by easier ways.", "at_100_C": {"r²SCAN+rVV10": -30.2, "HSE06+rVV10": -32.5, "rev-vdW-DF2": -29.4, "RPBE": -34.4, "spread_in_decades": 5.0}, "at_400_C": {"r²SCAN+rVV10": -11.0, "HSE06+rVV10": -12.2, "rev-vdW-DF2": -10.5, "RPBE": -13.3, "spread_in_decades": 2.8}}, "landing_from_above": {"height_A": 1.76, "nearest_neighbours_A": {"Hf": [2.9, 2.9, 2.9]}, "guest_hirshfeld_moment_muB": 0.01, "guest_bader_charge_e": -0.38, "largest_move_of_a_sheet_atom_A": 0.21, "cell_moment_muB": {"r²SCAN+rVV10": 1.0, "HSE06+rVV10": 1.0, "rev-vdW-DF2": 1.0, "RPBE": 1.0}, "about_the_moments": "On the finer k-mesh r²SCAN+rVV10 gives the cell 0.78 μB, so these moments, and the splitting of any levels, come partly from the coarser one.", "highest_filled_and_lowest_empty_level_from_the_upper_vacuum_eV": {"r²SCAN+rVV10": [-4.98, -4.86], "HSE06+rVV10": [-5.01, -4.71]}}, "landing_from_below": {"height_A": -2.86, "nearest_neighbours_A": {"S": [2.56, 2.56, 2.57]}, "guest_hirshfeld_moment_muB": 0.0, "guest_bader_charge_e": 0.55, "largest_move_of_a_sheet_atom_A": 0.08, "cell_moment_muB": {"r²SCAN+rVV10": 1.0, "HSE06+rVV10": 1.0, "rev-vdW-DF2": 1.0, "RPBE": 1.0}, "highest_filled_and_lowest_empty_level_from_the_upper_vacuum_eV": {"r²SCAN+rVV10": [-5.08, -5.0], "HSE06+rVV10": [-5.11, -4.85]}}, "top_of_the_path": {"height_A": -0.21, "nearest_neighbours_A": {"S": [2.53, 2.53, 2.53], "Hf": [2.54, 2.54, 2.54]}, "guest_hirshfeld_moment_muB": 0.07, "guest_bader_charge_e": -0.45, "largest_move_of_a_sheet_atom_A": 0.21, "cell_moment_muB": {"r²SCAN+rVV10": 1.0, "HSE06+rVV10": 1.0, "rev-vdW-DF2": 1.0, "RPBE": 1.0}, "about_the_moments": "On the finer k-mesh r²SCAN+rVV10 gives the cell 0.56 μB, so these moments, and the splitting of any levels, come partly from the coarser one.", "highest_filled_and_lowest_empty_level_from_the_upper_vacuum_eV": {"r²SCAN+rVV10": [-5.3, -5.14], "HSE06+rVV10": [-5.36, -5.02]}, "energy_of_bending_the_sheet_alone_eV": 1.26}, "path": {"about": "From above to below, in r²SCAN+rVV10, without the finer mesh. Energies count from the landing from above, and the images' include the smearing's entropy.", "steps": [{"minimum_eV": 0.0, "height_A": 1.76, "nearest_neighbours_A": {"Hf": [2.9, 2.9, 2.9]}}, {"hop": "climbed", "top_eV": 3.24, "images_height_A": [1.76, 1.22, 0.53, -0.21, -0.99, -1.59, -2.39, -2.86], "images_eV": [0.0, 0.62, 2.3, 3.24, 2.89, 2.53, 2.05, 1.92], "images_cell_moment_muB": [1.0, 1.0, 1.0, 1.0, 1.0, 1.0, 1.0, 1.0]}, {"minimum_eV": 1.92, "height_A": -2.86, "nearest_neighbours_A": {"S": [2.56, 2.56, 2.57]}}], "crosses_this_far_from_the_axis_A": 0.0}, "structures": {"about": "Cartesian positions in Å, from r²SCAN+rVV10, of the guest and of 24 of the sheet's atoms about its way.", "cell": [[14.533, 0.0, 0.0], [-7.267, 12.586, 0.0], [0.0, 0.0, 17.0]], "empty": ["Hf -2.09 1.21 -0.27", "S -1.76 -1.01 -1.39", "S -1.82 3.06 1.38", "S -3.79 2.19 -1.58", "Hf 0.00 -2.41 -0.27", "S 1.74 -3.10 1.38", "S 0.00 -4.37 -1.58", "Hf 2.09 1.21 -0.27", "S 3.56 0.04 1.38", "S 1.76 -1.01 -1.39", "Hf 0.00 4.20 0.01", "S 1.82 3.06 1.38", "S 0.00 2.03 -1.39", "S -1.83 5.25 -1.41", "Hf 3.64 -2.10 0.01", "S 3.63 -4.21 -1.41", "S 5.46 -1.04 -1.41", "S 3.79 2.19 -1.58", "S 1.83 5.25 -1.41", "S -3.56 0.04 1.38", "S -5.46 -1.04 -1.41", "Hf -3.64 -2.10 0.01", "S -1.74 -3.10 1.38", "S -3.63 -4.21 -1.41"], "landing_from_above": ["Ag 0.00 0.00 1.66", "Hf -1.92 1.11 -0.22", "S -1.83 -1.06 -1.51", "S -1.78 3.06 1.40", "S -3.72 2.15 -1.49", "Hf 0.00 -2.21 -0.22", "S 1.76 -3.07 1.40", "S 0.00 -4.30 -1.49", "Hf 1.92 1.11 -0.22", "S 3.54 0.02 1.40", "S 1.83 -1.06 -1.51", "Hf 0.00 4.21 -0.03", "S 1.78 3.06 1.39", "S 0.00 2.11 -1.51", "S -1.84 5.24 -1.42", "Hf 3.64 -2.10 -0.02", "S 3.62 -4.21 -1.41", "S 5.46 -1.03 -1.41", "S 3.72 2.15 -1.49", "S 1.84 5.24 -1.42", "S -3.54 0.02 1.40", "S -5.46 -1.03 -1.42", "Hf -3.64 -2.10 -0.02", "S -1.76 -3.08 1.40", "S -3.62 -4.21 -1.42"], "landing_from_below": ["Ag -0.01 0.00 -2.94", "Hf -2.11 1.23 -0.22", "S -1.78 -1.03 -1.41", "S -1.79 3.07 1.39", "S -3.78 2.18 -1.57", "Hf 0.01 -2.44 -0.23", "S 1.76 -3.09 1.39", "S 0.00 -4.37 -1.57", "Hf 2.11 1.22 -0.24", "S 3.56 0.03 1.38", "S 1.78 -1.03 -1.41", "Hf 0.00 4.27 0.02", "S 1.80 3.07 1.37", "S 0.00 2.06 -1.41", "S -1.83 5.25 -1.42", "Hf 3.69 -2.14 0.02", "S 3.63 -4.21 -1.43", "S 5.46 -1.04 -1.44", "S 3.78 2.19 -1.57", "S 1.83 5.25 -1.43", "S -3.55 0.02 1.38", "S -5.46 -1.04 -1.42", "Hf -3.71 -2.14 0.02", "S -1.75 -3.09 1.37", "S -3.63 -4.21 -1.42"], "top_of_the_path": ["Ag 0.00 0.00 -0.28", "Hf -2.19 1.27 -0.12", "S -1.92 -1.11 -1.50", "S -1.85 3.14 1.42", "S -3.83 2.21 -1.58", "Hf 0.00 -2.53 -0.13", "S 1.79 -3.17 1.41", "S 0.00 -4.43 -1.58", "Hf 2.19 1.27 -0.13", "S 3.64 0.03 1.41", "S 1.92 -1.11 -1.50", "Hf 0.00 4.21 -0.04", "S 1.85 3.14 1.41", "S 0.00 2.21 -1.50", "S -1.84 5.28 -1.41", "Hf 3.65 -2.11 -0.04", "S 3.65 -4.23 -1.41", "S 5.49 -1.04 -1.41", "S 3.83 2.21 -1.58", "S 1.84 5.28 -1.41", "S -3.64 0.03 1.42", "S -5.49 -1.04 -1.41", "Hf -3.64 -2.10 -0.04", "S -1.79 -3.17 1.41", "S -3.65 -4.23 -1.41"]}, "run_times": ["relaxation with r²SCAN+rVV10 in our DFT code (3 atoms): 8 s on 8 vCPUs (AMD EPYC).", "starting structures, relaxed by the learned potential PET-MAD-S 1.6 (47 atoms): 39 s on 4 vCPUs (AMD EPYC).", "r²SCAN+rVV10 relaxations in our DFT code, with searches for lower electronic states, 21 runs (47 to 48 atoms): 51 to 237 s each on 16 vCPUs (AMD EPYC, Intel Xeon).", "a search for resting places and paths, by the learned potential PET-MAD-S 1.6 (48 atoms): 429 s on 8 vCPUs (AMD EPYC).", "r²SCAN+rVV10 climbing elastic band in our DFT code, with a search for lower electronic states at its top (48 atoms): 933 s on 16 vCPUs (AMD EPYC).", "single points in our DFT code, with searches for lower electronic states, by r²SCAN+rVV10, rev-vdW-DF2, RPBE, 5 runs (1 to 48 atoms): 34 to 961 s each on 16 vCPUs (AMD EPYC).", "HSE06+rVV10 single point in our DFT code, started from r²SCAN+rVV10's, with searches for lower electronic states, 5 runs (1 to 48 atoms): 17 to 59 s each on one H200.", "single points in our DFT code, with searches for lower electronic states, by r²SCAN+rVV10 (47 atoms): 94 s on 16 vCPUs (AMD EPYC).", "r²SCAN+rVV10 relaxation of the solid metal in our DFT code (1 atoms): 7 s on 8 vCPUs (AMD EPYC)."]}